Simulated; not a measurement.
{"formula": "Mn5Cr4O12", "space_group": "P-1", "property": "Bader charges", "method": {"name": "r²SCAN+U (U = 1.7 eV on Mn and 1 eV on Cr), with Bader's analysis of the density", "program": "our DFT code", "known_error": "In our tests on over 100 crystals, our DFT code's and VASP's mean charges of an element differed by 0.01 e in the median, and by about 0.3 e at most, in perchlorates, where our DFT code's match a calculation with all the electrons."}, "notes": ["Sites are numbered by element in the order of the structure's list, and are given only where an element's atoms differ by 0.05 e or more.", "A Bader charge is not an oxidation state: in a salt it's usually smaller, and in an alloy it also counts how the atoms share the space.", "Our own script averages the atoms' charges, and gives any maximum of the density on a bond between two like atoms of a non-metal or metalloid to those atoms.", "The remaining notes are on the crystal's structure and ground state.", "In our tests on oxides, the gap in r²SCAN with a U missed measured ones by 0.5 eV on average, and was about as often too wide as too narrow.", "r²SCAN+U can choose the wrong magnetic order, or give one to a crystal that really has none."], "caution": "The crystal's structure or ground state is in some doubt; see the notes after the results.", "structure": {"cell": {"a": 6.07, "b": 8.381, "c": 10.346, "alpha": 112.94, "beta": 107.53, "gamma": 90.38}, "sites": [["Mn", "1a", 0, 0, 0], ["Mn", "1g", 0, 0.5, 0.5], ["Mn", "2i", 0.0862, 0.9564, 0.6618], ["Mn", "2i", 0.2523, 0.3742, 0.0059], ["Mn", "2i", 0.343, 0.3354, 0.6707], ["Mn", "2i", 0.4076, 0.2921, 0.329], ["Cr", "1d", 0.5, 0, 0], ["Cr", "1f", 0.5, 0, 0.5], ["Cr", "2i", 0.161, 0.6687, 0.3331], ["Cr", "2i", 0.1743, 0.6663, 0.8356], ["Cr", "2i", 0.3299, 0.8346, 0.167], ["O", "2i", 0.0214, 0.2776, 0.5247], ["O", "2i", 0.0274, 0.767, 0.9968], ["O", "2i", 0.127, 0.4303, 0.3378], ["O", "2i", 0.1452, 0.4254, 0.8255], ["O", "2i", 0.1936, 0.9049, 0.8417], ["O", "2i", 0.1927, 0.9066, 0.3327], ["O", "2i", 0.332, 0.5691, 0.6845], ["O", "2i", 0.3173, 0.0609, 0.142], ["O", "2i", 0.3379, 0.6084, 0.1892], ["O", "2i", 0.3643, 0.1011, 0.6645], ["O", "2i", 0.4723, 0.7642, 0.0061], ["O", "2i", 0.4698, 0.7598, 0.4911]], "relaxed_in": "r²SCAN+U (U = 1.7 eV on Mn and 1 eV on Cr)", "starting_structure": "a calculated one from the Materials Project"}, "values": {"mean_charges_e": {"Mn": 1.63, "Cr": 1.86, "O": -1.3}, "charges_of_unlike_sites_e": {"Mn1": 1.81, "Mn2": 1.82, "Mn3": 1.5, "Mn4": 1.51, "Mn5": 1.81, "Mn6": 1.5}, "mean_basin_volumes_Å3": {"Mn": 10.3, "Cr": 7.7, "O": 12.2}}, "ground_state": {"method": "r²SCAN+U", "program": "our DFT code", "energy_above_hull_meV_per_atom": 13, "magnetic_order": "ferrimagnetic", "kind_of_order_is_decided_in_this_method": false}, "notes_on_the_results": {"notes": ["The remaining notes are on the crystal's structure and ground state.", "The magnetic order is undecided, since the lowest states are too close to rank with confidence."]}, "run_times": {"this_property": ["Our DFT code, r²SCAN+U single point with Bader charges (42 atoms, 96 k-points, spin-polarised): 7.8 min on 16 vCPUs (AMD EPYC)."]}}